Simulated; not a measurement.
{"formula": "La2Y5Sc2", "space_group": "P-1", "property": "magnetic moments under pressure", "method": {"name": "r²SCAN, from cells of slightly less and more volume with the shape and atoms relaxed, at 0 K", "program": "dft", "known_error": "In our tests of r²SCAN on three strongly magnetic metals, the net moment's fall with pressure was within 12% of the measured one in two of them, but three times too small in YFe₂, and in 29 crystals whose d ln m/d ln V was 1 or more, another meta-GGA found no magnetic order in half, and typically differed by a factor of two in the rest."}, "caution": "The crystal's structure or ground state is in some doubt; see the notes after the results.", "values": {"log_moment_slope_with_log_volume": 2.48, "hydrostatic_bulk_modulus_GPa": 34.6}, "structure": {"cell": {"a": 6.192, "b": 6.193, "c": 8.057, "alpha": 82.3, "beta": 74.57, "gamma": 80.36}, "sites": [["La", "2i", 0.3269, 0.6675, 0.6583], ["Y", "1a", 0, 0, 0], ["Y", "2i", 0.2248, 0.4502, 0.1204], ["Y", "2i", 0.4413, 0.8933, 0.225], ["Sc", "2i", 0.1001, 0.2254, 0.5544]], "relaxed_in": "r²SCAN", "starting_structure": "a calculated one from the Alexandria database"}, "ground_state": {"method": "r²SCAN", "program": "dft", "energy_above_hull_meV_per_atom": 87, "magnetic_order": "antiferromagnetic"}, "notes_on_the_results": {"notes": ["With 2% less and more volume (steps of 0.02 in ln V), and the shape and atoms relaxed, in the same magnetic order, the pressure changes by +0.71 and −0.68 GPa, which is a bulk modulus of 34.6 GPa. Each 1% of volume changes a by 0.38%, b by 0.32% and c by 0.31%, and the angles too.", "The integral of the spin density's size, which is 0.56 μB per atom, changes by −5.34% when squeezed and by +4.60% when stretched, so d ln m/d ln V is 2.48.", "The remaining notes are on the crystal's structure and ground state.", "DFT often gives a metal weak moments that the real one lacks, so this one's may not be real."]}, "run_times": {"this_property": ["r²SCAN relaxation in a fixed cell, 9 runs (18 atoms, 180 k-points, spin-polarised): from 5.4 min (2 steps) to 9.5 min (3 steps) on 16 vCPUs (Intel Xeon), summing to 63 min."]}}